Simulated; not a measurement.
{"formula": "Hf2MnCo", "space_group": "P4/mmm", "property": "magnetic moments under pressure", "method": {"name": "r²SCAN, from cells of slightly less and more volume with the shape and atoms relaxed, at 0 K", "program": "dft", "known_error": "In our tests of r²SCAN on three strongly magnetic metals, the net moment's fall with pressure was within 12% of the measured one in two of them, but three times too small in YFe₂, and in 29 crystals whose d ln m/d ln V was 1 or more, another meta-GGA found no magnetic order in half, and typically differed by a factor of two in the rest."}, "notes": ["The values leave out spin–orbit coupling.", "The remaining notes are on the crystal's structure and ground state.", "r²SCAN puts the magnetic metals Cr, Fe and Co too low in energy beside many of their compounds, so one that has been made can seem unstable, most of all where that element is among its competing phases.", "r²SCAN can give a metal moments that are too large, or that the real one lacks, and can choose the wrong order."], "caution": "The crystal's structure or ground state is in some doubt; see the notes after the results.", "values": {"log_moment_slope_with_log_volume": 2.99, "hydrostatic_bulk_modulus_GPa": 158}, "structure": {"cell": {"a": 3.152, "c": 6.285}, "sites": [["Hf", "2g", 0, 0, 0.2452], ["Mn", "1c", 0.5, 0.5, 0], ["Co", "1d", 0.5, 0.5, 0.5]], "relaxed_in": "r²SCAN", "starting_structure": "a calculated one from the Alexandria database"}, "ground_state": {"method": "r²SCAN", "program": "dft", "energy_above_hull_meV_per_atom": 66, "magnetic_order": "ferrimagnetic", "kind_of_order_is_decided_in_this_method": false}, "notes_on_the_results": {"notes": ["With 2% less and more volume (steps of 0.02 in ln V), and the shape and atoms relaxed, in the same magnetic order, the pressure changes by +3.30 and −3.02 GPa, which is a bulk modulus of 158 GPa. Each 1% of volume changes a by 0.31% and c by 0.38%.", "The integral of the spin density's size, which is 0.54 μB per atom, changes by −5.74% when squeezed and by +6.20% when stretched, so d ln m/d ln V is 2.99. The net moment changes by +0.017 and −0.023 μB per formula unit.", "The remaining notes are on the crystal's structure and ground state.", "Learned potentials relaxed some other structures of this formula and put them higher, and DFT didn't calculate them, so one may still be lower."]}, "run_times": {"this_property": ["r²SCAN relaxation in a fixed cell, 5 runs (4 atoms, 3,388 k-points, spin-polarised): from 12 s (1 step) to 26 s (3 steps) on 16 vCPUs, summing to 1.8 min."]}}